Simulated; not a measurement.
{"formula": "Zr5C4N", "space_group": "R-3m", "property": "phonon-limited electrical resistivity", "method": {"name": "Harmonic phonons and their coupling to the electrons by linear response in r²SCAN, without spin–orbit coupling, and then the Boltzmann equation, whose result our own script scales to the converged plasma energy", "program": "dft", "known_error": "In our tests it gave 0.35 to 1.6 times the measured resistivities of 37 compounds, and typically 0.85 times."}, "notes": ["The mesh of phonons stands for a supercell 13 Å wide. The electrons' smearing of 0.4 eV, with which the phonons were calculated, can hide a weak charge-density wave. For the sums over the Fermi surface, the phonons and their coupling were interpolated onto a much denser mesh.", "The resistivity that is given without an axis is the inverse of the conductivity's mean over directions, the mean free path is a mean too, and the plasma energy a root mean square.", "The wire is a square one along the best of three directions at right angles, whose walls scatter every electron diffusely. Wires in other directions may differ: in our two tests on cubic metals, they gave up to 7% more in NiAl, and about twice as much in ReO₃.", "In our tests on 20 superconductors, λ in r²SCAN was typically 1.5 times the value inferred from experiment."], "caution": "Some of these results are doubtful; see the notes after them.", "structure": {"cell": {"a": 3.319, "c": 40.554}, "sites": [["Zr", "3a", 0, 0, 0], ["Zr", "6c", 0, 0, 0.2007], ["Zr", "6c", 0, 0, 0.3996], ["C", "6c", 0, 0, 0.1017], ["C", "6c", 0, 0, 0.2995], ["N", "3b", 0, 0, 0.5]], "relaxed_in": "r²SCAN", "starting_structure": "a calculated one, made by putting other elements into a structure from the Materials Project or the Crystallography Open Database and relaxing it with the learned potential PET-OMat"}, "values": {"resistivity_300K_microohm_cm": 21, "resistivity_by_axis_300K_microohm_cm": {"a": 18, "c": 32}, "resistivity_rise_300K_percent_per_K": 0.5, "resistivity_77K_microohm_cm": 1.2, "resistivity_of_8nm_wire_along_best_of_three_axes_300K_microohm_cm": 44, "current_weighted_mean_free_path_300K_nm": 13, "drude_lifetime_300K_fs": 15, "electronic_thermal_conductivity_by_wiedemann_franz_300K_W_per_m_K": 35, "plasma_energy_eV": 3.9, "plasma_energy_by_axis_eV": {"a": 4.3, "c": 3.0}, "root_mean_square_fermi_speed_1e6_m_per_s": 0.66, "states_of_both_spins_at_fermi_level_per_eV_per_atom": 0.17, "electron_phonon_coupling_lambda": 0.37, "transport_electron_phonon_coupling": 0.41, "phonon_energy_below_which_half_of_the_transport_coupling_lies_meV": 54, "phonon_energy_below_which_half_of_the_resistivity_at_77K_lies_meV": 22}, "ground_state": {"method": "r²SCAN", "program": "dft", "energy_above_hull_meV_per_atom": 10, "magnetic_order": "none"}, "notes_on_the_results": {"notes": ["The density of states is averaged over much less than 0.1 eV, and a mean over that range differs from it.", "In μΩ cm, the resistivity is 1207 times the transport coupling, λ_tr, over the square of the plasma energy in eV, times 0.75 for how fully 300 K excites the phonons, and times 0.86 for the rest: the current favours the states that scatter least, and the bands change within kT of the Fermi level. The rise with temperature and the value at 77 K are by Ziman's formula, which at 77 K lay 10 to 80% above the full Boltzmann equation in our tests.", "The mean free path isn't scaled to the converged plasma energy, and its convergence with the mesh for the Fermi surface wasn't checked. With an eighth of the points on the mesh for the Fermi surface, the resistivity comes out 2% lower, and the wire's differs by 1%. The density of states on the mesh for the Fermi surface is 4% above the converged one, so λ is probably about as much too high. The figure that is given for the states at the Fermi level is the converged one, and not the mesh's. The phonons' own mesh wasn't refined. At q = (0, 0, 1.5) and q = (0.5, 0, 0.5) in the reciprocal axes of the cell that is given, where a distortion would double the primitive cell, the phonons are merely interpolated, so an instability there could be missed.", "The remaining notes are on the crystal's structure and ground state.", "Another structure of this formula, one from Alexandria in space group Immm, lies 10 meV per atom below the crystal."]}, "run_times": {"this_property": ["r²SCAN single point, 2 runs (10 atoms): 5 s (100 k-points) and 9 s (675 k-points) on 4 vCPUs (AMD EPYC).", "r²SCAN relaxation (10 atoms, 361 k-points, 4 steps): 4 s on 16 vCPUs (AMD EPYC).", "r²SCAN DFPT electron–phonon coupling with its ground state, Boltzmann resistivity and Eliashberg equations (10 atoms, 432 k-points, 16-point q-mesh, 3,456-point fine k- and q-mesh): 33 min on 60 vCPUs (AMD EPYC).", "Together these used 33 vCPU-hours."]}}